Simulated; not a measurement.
{"formula": "Ti5RhGa2", "space_group": "I4/mmm", "property": "orbital make-up of the electronic states", "method": {"name": "r²SCAN, with Löwdin's projections of the states", "program": "our DFT code", "known_error": "In our tests on 61 crystals, our DFT code and VASP agreed within 0.05 eV on a centre and 1 point on a share nine times in ten, but another choice of orbitals often changes a share by 10 to 60% of itself, and typically moves a centre by 0.1 eV, or by 0.3 for an early metal's d and 0.7 for a metal's p."}, "notes": ["Our DFT code projects the states on free atoms' orbitals, made orthogonal by Löwdin's method, and our own script averages over energy, so counts and shares are approximate.", "A shell's centre is the mean energy of the middle 80% of its filled states, over all its element's atoms, and its marks are the means around their 10% and 90% points. Its count includes its share of the bonds, so a formally empty shell has one too.", "Energies are from the Fermi level, and states are counted down to −12 eV, or −17 for Ti 3d, Ga 4s and Ga 4p. A shell may have gaps between its marks, so its centre is a mean and needn't be a level. Weight in a distant band can pull a mark far out, and the centre too.", "Densities of states are of both spins, and are converged to about 5%, except beside narrow peaks and in dips. Those at the Fermi level are averaged over about 0.1 eV, so beside a steep edge they take in its tail.", "The rest of the states lies in shells that aren't named, such as most elements' outer s, or in no orbital, as between the atoms. Most metals' empty p shells aren't projected on, so their neighbours' counts and shares take in part of that weight."], "caution": "The crystal's structure or ground state is in some doubt; see the notes after the results.", "values": {"filled_shells": {"Ti 3d": {"electrons_per_atom": 2.9, "centre_eV": -1.56, "lower_mark_eV": -4.1, "upper_mark_eV": -0.3}, "Rh 4d": {"electrons_per_atom": 8.2, "centre_eV": -3.55, "lower_mark_eV": -4.1, "upper_mark_eV": -2.5}, "Ga 4s": {"electrons_per_atom": 1.2, "centre_eV": -7.02, "lower_mark_eV": -8.9, "upper_mark_eV": -3.7}, "Ga 4p": {"electrons_per_atom": 2.6, "centre_eV": -2.91, "lower_mark_eV": -6.2, "upper_mark_eV": -0.8}}, "states_at_the_fermi_level_per_eV_per_atom": 0.63, "mean_states_per_eV_per_atom_in_ranges_from_the_fermi_level": {"−1.5 to 0 eV": 0.91, "−0.3 to 0 eV": 0.82, "0 to 0.3 eV": 1.03, "0 to 1.5 eV": 1.17}, "shares_at_the_fermi_level_percent": {"Ti 3d": 79, "Ga 4p": 8, "Rh 4d": 7, "the rest": 5}, "states_at_the_fermi_level_per_eV_per_atom_of_its_element": {"Ti 3d": 0.8, "Rh 4d": 0.37, "Ga 4s": 0.011, "Ga 4p": 0.2}}, "structure": {"cell": {"a": 4.546, "c": 12.042}, "sites": [["Ti", "2a", 0, 0, 0], ["Ti", "8g", 0, 0.5, 0.1219], ["Rh", "2b", 0, 0, 0.5], ["Ga", "4e", 0, 0, 0.2462]], "relaxed_in": "r²SCAN", "starting_structure": "a calculated one from the Alexandria database"}, "ground_state": {"method": "r²SCAN", "program": "our DFT code", "energy_above_hull_meV_per_atom": 126, "magnetic_order": "antiferromagnetic"}, "notes_on_the_results": {"notes": ["Within 1.5 eV of the Fermi level the density of states, per eV and atom and averaged over about 0.1 eV, is highest (1.56) at +1.25 eV. Within 1.5 eV of the Fermi level it is lowest (0.63) at the Fermi level.", "The remaining notes are on the crystal's structure and ground state.", "Only some starts reach its moments, and DFT often gives such a metal moments that the real one lacks, so this one's may not be real."]}, "run_times": {"this_property": ["Our DFT code, r²SCAN single point with density of states (16 atoms, 324 k-points, 2,048-point k-mesh for the density of states, spin-polarised): 10 min on 16 vCPUs (Intel Xeon)."]}}